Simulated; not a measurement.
{"step": "Si3H8* → SiH3SiHSiH3* + H*", "covered_by": "Cl*, 6 in the cell, or 5.7 a nm²", "face": "δ-Ni₂Si(100)", "about": "Part of a network of reactions for the thermal atomic layer deposition of Ni2Si on itself. The slab was cut from the crystal at rev-vdW-DF2's lattice (a = 5.016, b = 3.715, c = 7.040 Å), and is 6.9 Å thick, with its lowest 44% of atoms held and Ni outermost. In rev-vdW-DF2 it had the lowest surface energy, by only 1 to 3%, of 57 endings of 9 low-index faces that aren't polar, each in its smallest cell, at chemical potentials midway between those of the film's equilibria with its two neighbouring solids. In rev-vdW-DF2's tests of this slab with Cl, CO and an adatom, a finer k-mesh than the energies' moved an energy of adsorption by up to 0.007 eV (0.5%), a wider cell (where the site was the same) by 0.009 eV (0.7%), and more held layers by 0.07 eV (5.0%), where the percentages are of those energies' mean size. The film is taken to be this form of the crystal, though it may grow in another, or be amorphous.", "method": "Plane-wave PAW DFT in our DFT code. rev-vdW-DF2 made the structures and vibrations, from starts that learned potentials proposed, and r²SCAN+rVV10, optB88-vdW and RPBE are single points on those structures. optB88-vdW is close kin to rev-vdW-DF2, so their agreement shows little. RPBE has no dispersion, so it binds large fragments too weakly, to the slab and to each other. A star marks what is adsorbed. Energies are electronic, with no zero-point energy unless they say so. PET-MAD ran with D3 dispersion. The slab is Ni48Si24, with its lowest 32 atoms held, in a cell of 1.05 nm² by 25 Å, with a dipole correction. Its k-mesh is 2×2 shifted for structures and 3×3 for energies, which are extrapolated from a Gaussian smearing of 0.2 eV. Each energy had a search for lower electronic states. rev-vdW-DF2's also tested for a magnet, and the other methods have spin only where it found one. In a bond or a structure the slab's atoms are marked (s) and the layer's (l), and z is from the slab's highest atom under the layer alone. Atoms count as bonded within 1.22 times the sum of their covalent radii plus 0.1 Å, and hollows of different stacking aren't told apart. Wavenumbers are with the slab held still, so by the reduced mass the stretch of a bond to one of its atoms is too low, by up to about half where that atom is much the lighter. The layer is held still too, so the stretch of a heavy atom's bond to one of its light atoms can be several times too low. The layer's copies are spectators, and whatever the equation names is added to them. Every structure has that same count, which stay whole on the slab but are arranged anew, and its energy is taken against the layer alone, as its own search arranged it, which needn't be the lowest way. What is added can squeeze the spectators into the rest of a small cell, which can cost more than on a wide face at this coverage. Only a metal atom that is added, bare or in a complex, may bond to spectators, and not if one of its ligands is their like. Any other bond to one counts as another species, and so as another step. Whether such a layer would form, or last at a process's temperature, isn't tested here. Each reactant and product is at its lowest found, in a cell of its own with the whole layer. But Si3H8* was sought by landing the free molecule, so a lower form may lie behind a barrier. A path may pass through such a form, and the values still count from the given one.", "the_layer_alone_in_rev-vdW-DF2": {"copies_by_their_bonds": {"Cl to 2 Ni": 4, "Cl to 1 Ni and 1 Si": 2}}, "search": "The learned potential PET-MAD began 18 scans and 40 guesses with the bonds half made, tried tops in 32 further arrangements of the spectators, and refined the lowest. DFT tried 2 of its lowest paths, and a lower one may exist. Moves between sites, of the spectators too, are taken to be faster than the step.", "known_errors": ["Against 15 barriers of small molecules on Ru, Rh, Ir and NiAl, derived from measurements (three are those of functionals that match molecular beams, one of them RPBE), the mean absolute error was 0.41 eV (46% of the mean size) in rev-vdW-DF2, 0.50 (55%) in r²SCAN+rVV10, 0.35 (39%) in optB88-vdW and 0.16 (18%) in RPBE. On average rev-vdW-DF2 put the 7 from the gas 0.56 eV (77%) too low, the 5 splittings on the surface 0.29 eV (31%) too low and the 3 recombinations 0.28 eV (22%) too high. In rev-vdW-DF2, 29 differences between them of over 0.2 eV (0.87 on average) were 58% off, and 86% had the right sign. So rev-vdW-DF2 missed our pass mark (0.2 eV and 25%, with differences under 50% off and 85% right in sign). RPBE met it. Trends between faces are barely tested. No measured case had a halogen, a precursor or a large ligand, or was on Mo or a silicide.", "That check is of clean faces. Among spectators only two values were checked, water's binding among O on Ru and CO's barrier to burning among O on Rh (with 0.44 of a layer, against the measured 0.5), and the mean absolute error was 0.18 eV (20% of the mean size) in rev-vdW-DF2, 0.33 (37%) in r²SCAN+rVV10, 0.18 (21%) in optB88-vdW and 0.27 (30%) in RPBE. These are too few for a pass.", "A lower arrangement may exist. A fragment that is no step's reactant has seldom had such a start.", "Of 161 random states and tops on covered faces, a search twice as long from another seed found one lower by over 0.1 eV for 29 (18%), by 1.12 eV at most, and only a higher one for 25. It found one for 1 of the 2 that had none.", "In 14 random cases with no spin in the narrower cells, VASP's r²SCAN+rVV10 gave the saddles' heights over their two ends within 0.008 eV of this program's on average (1.0% of their mean size), and 0.04 eV at worst."], "outcome": "The top is a saddle that was converged on DFT's forces, with a negative curvature along its mode. DFT relaxations from its two sides gave the structures before and after it. Those could stop at 0.05 eV/Å, so either may be a shelf and no true minimum.", "top_above_the_reactants_eV": {"covered": {"rev-vdW-DF2": 0.26, "r²SCAN+rVV10": 0.25, "optB88-vdW": 0.41, "RPBE": 0.71, "range": "0.46 eV, 113% of their mean size (0.16 eV without RPBE)"}, "clean": {"rev-vdW-DF2": 0.49, "r²SCAN+rVV10": 0.52, "optB88-vdW": 0.48, "RPBE": 0.29}}, "top_above_the_free_molecule_eV": {"covered": {"rev-vdW-DF2": -1.27, "r²SCAN+rVV10": -1.6, "optB88-vdW": -1.07, "RPBE": 0.3, "range": "1.90 eV, 179% of their mean size (0.53 eV without RPBE)", "signs": "differ, but only by RPBE's"}, "clean": {"rev-vdW-DF2": -3.01, "r²SCAN+rVV10": -3.42, "optB88-vdW": -2.74, "RPBE": -1.93}}, "top_above_the_products_eV": {"covered": {"rev-vdW-DF2": 0.72, "r²SCAN+rVV10": 0.82, "optB88-vdW": 0.68, "RPBE": 0.68, "range": "0.14 eV, 19% of their mean size (0.14 eV without RPBE)"}, "clean": {"rev-vdW-DF2": 1.27, "r²SCAN+rVV10": 1.51, "optB88-vdW": 0.95, "RPBE": 0.95}}, "reaction_energy_eV": {"covered": {"rev-vdW-DF2": -0.45, "r²SCAN+rVV10": -0.57, "optB88-vdW": -0.27, "RPBE": 0.03, "range": "0.60 eV, 182% of their mean size (0.30 eV without RPBE)", "signs": "too near zero to tell"}, "clean": {"rev-vdW-DF2": -0.78, "r²SCAN+rVV10": -0.99, "optB88-vdW": -0.46, "RPBE": -0.66}}, "rise_of_the_top_from_the_clean_face_eV": {"rev-vdW-DF2": 1.73, "r²SCAN+rVV10": 1.83, "optB88-vdW": 1.66, "RPBE": 2.23, "range": "0.57 eV, 31% of their mean size (0.17 eV without RPBE)", "signs": "agree"}, "entrance": "PET-MAD pressed the molecule through the layer onto the slab and lifted it off in several ways, and DFT relaxed only the highest point of the lowest one or two, with the height of its centre held and springs that keep its bonds from stretching far, which can raise it. A point whose layer then moved by over 0.8 Å is passed over, so the easiest way in may be lower. It lay 3.6 Å from the slab, and at -0.31 eV against the free molecule in rev-vdW-DF2. So no clear barrier over the gas was seen, but the potential may hide one further in.", "rates": {"about": "By transition-state theory, at kT/h over the highest in free energy of the top and the two sides, with no tunnelling, diffusion or count of equivalent paths. Where two fragments meet, a constant is per site, and is to be multiplied by both coverages. The adsorbate's atoms vibrate harmonically on a rigid slab, with imaginary modes and those under 50 cm⁻¹ raised to that, which understates the entropy of what is loosely bound. They leave out the layer's own vibrations and the entropy of its arrangements.", "°C": [200, 300, 400], "forward": {"rev-vdW-DF2_zero_point_change_to_the_top_eV": -0.08, "rev-vdW-DF2_prefactor_over_the_top_at_300_°C_per_s": "1.8e+12", "log10_rate_constant_per_s": {"rev-vdW-DF2": [10.2, 10.6, 10.9], "r²SCAN+rVV10": [10.4, 10.7, 11.0], "optB88-vdW": [8.7, 9.3, 9.8], "RPBE": [5.4, 6.7, 7.5], "range": [5.0, 4.0, 3.5], "range_without_RPBE": [1.7, 1.4, 1.2]}}, "backward": {"rev-vdW-DF2_zero_point_change_to_the_top_eV": -0.05, "rev-vdW-DF2_prefactor_over_the_top_at_300_°C_per_s": "9.8e+12", "log10_rate_constant_per_s": {"rev-vdW-DF2": [5.8, 7.1, 8.0], "r²SCAN+rVV10": [4.7, 6.2, 7.2], "optB88-vdW": [6.2, 7.4, 8.3], "RPBE": [6.1, 7.4, 8.3], "range": [1.5, 1.2, 1.1], "range_without_RPBE": [1.5, 1.2, 1.1]}}, "from_the_gas": {"about": "Of an ideal gas that is trapped at every collision, and then either leaves or takes this step, on 15 sites a nm². It assumes a free way to where the path begins, which may be a ready hole in the layer, so the real chance may be orders of magnitude lower.", "collisions_per_site_and_s_at_10_Pa": [8400.0, 7600.0, 7000.0], "log10_chance_per_collision_if_the_way_in_is_free": {"rev-vdW-DF2": [0.0, 0.0, 0.0], "r²SCAN+rVV10": [0.0, 0.0, 0.0], "optB88-vdW": [0.0, 0.0, 0.0], "RPBE": [-8.5, -7.9, -7.5], "range": [8.5, 7.9, 7.5], "range_without_RPBE": [0.0, 0.0, 0.0]}}}, "in_rev-vdW-DF2": {"apart": {"Si3H8*": "Si to 2 Ni; H to 1 Ni (×2)", "H*": "H to 2 Ni", "SiH3SiHSiH3*": "Si to 2 Ni and 1 Si; H to 1 Ni (×3); Si to 2 Ni"}, "along_the_path": {"before": {"eV_against_the_top_on_the_structures_mesh": -0.06, "parting_Si5–H7_Å": 1.62, "bonded": "Si to 1 Ni; H to 2 Ni; Si to 2 Ni; H to 1 Ni (×2)"}, "top": {"eV_against_the_top_on_the_structures_mesh": 0.0, "parting_Si5–H7_Å": 2.02, "bonded": "Si to 1 Ni; H to 2 Ni; Si to 2 Ni; H to 1 Ni (×2)"}, "after": {"eV_against_the_top_on_the_structures_mesh": -0.28, "parting_Si5–H7_Å": 3.28, "bonded": "Si to 1 Ni; H to 1 Ni (×2); Si to 2 Ni; H to 2 Ni"}}, "at_the_top": {"bonds_to_the_slab_Å": {"Si1–Ni(s)": [2.46], "H3–Ni(s)": [1.62, 1.82], "Si5–Ni(s)": [2.27, 2.42], "H6–Ni(s)": [1.64], "H7–Ni(s)": [1.52]}, "own_bonds_Å": {"Si1–H2": 1.5, "Si1–H3": 1.78, "Si1–H4": 1.5, "Si1–Si5": 2.37, "Si5–H6": 1.6, "Si5–Si8": 2.37, "Si8–H9": 1.5, "Si8–H10": 1.49, "Si8–H11": 1.49}, "bader_charge_e": 0.22, "bader_charges_e": {"Si1": 1.64, "Si5": 0.7, "Si8": 2.07}, "work_function_eV": {"the_layer_alone": 5.86, "with_it": 5.19}, "wavenumbers_cm-1": "298i 60 74 117 126 141 145 172 233 366 380 434 440 492 511 532 597 616 691 828 868 891 900 914 1265 1341 1612 1707 2126 2140 2144 2164 2178", "to_the_nearest_spectators_Å": ["H6–Cl(l) 2.52", "H2–Cl(l) 2.71", "H3–Cl(l) 3.21"], "structure_Å": "Si1 0.00 0.00 1.94; H2 1.22 0.76 2.37; H3 1.01 -0.89 0.77; H4 -0.34 -0.93 3.06; Si5 -1.67 1.64 1.57; H6 -0.95 2.94 0.99; H7 -3.50 2.11 0.86; Si8 -2.46 2.50 3.63; H9 -1.69 1.82 4.71; H10 -2.19 3.97 3.68; H11 -3.91 2.21 3.79; Ni(s) -0.28 -1.55 0.05; Ni(s) 1.36 0.10 -0.72; Ni(s) -1.30 2.67 -0.59; Ni(s) -3.12 0.93 -0.02; Cl(l) 0.72 4.77 1.44; Cl(l) 3.35 2.13 1.43; Cl(l) 3.47 -2.82 1.49"}}, "doubts": ["Some of these results are doubtful; see the notes after them."], "notes_on_the_results": {"doubts": ["In rev-vdW-DF2 2 of 6 starts of Si3H8* didn't stay as they were. The lowest of those became SiH3SiH2SiH2* + H*, 0.06 eV above the given state, which may be short-lived.", "On PET-MAD 9 of 56 starts of Si3H8* broke up, so it may split where it reaches the slab, as most of those starts put it in a ready hole in the layer. Its state is only the lowest that stayed whole.", "On PET-MAD 71 of 112 starts of Si3H8* on the clean face broke up, so it may split as it lands. Its state is only the lowest that stayed whole.", "SiH3SiHSiH3* on the clean face is 0.74 eV higher in rev-vdW-DF2 in the lowest pose found with no bond past the usual limit.", "In rev-vdW-DF2 1 of 7 starts of SiH3SiHSiH3* on the clean face didn't stay as they were. The lowest of those became 2 SiH3* + SiH*, 0.01 eV above the given state, which may be short-lived."]}, "run_times": ["a search for a fragment's layers with the learned potential PET-MAD (86 atoms): 2,637 s on 16 vCPUs (AMD EPYC).", "anneals by molecular dynamics, and relaxations with a learned potential, and not DFT (78 atoms): 63 s on one shared H100.", "relaxations with a learned potential, and not DFT (78 atoms): 1 s on one shared H100.", "rev-vdW-DF2 relaxation of a slab in our DFT code, 4 runs (78 atoms): 54 to 76 s each on 16 vCPUs (AMD EPYC).", "rev-vdW-DF2 single point on a slab in our DFT code, with a search for lower electronic states, 4 runs (78 to 89 atoms): 24 to 485 s each on 16 vCPUs (AMD EPYC, Intel Xeon).", "a search for a fragment's poses with the learned potential PET-MAD (83 atoms): 1,081 s on 16 vCPUs (AMD EPYC).", "a search for a step's saddles with the learned potential PET-MAD, 2 runs (83 to 89 atoms): 1,132 to 1,136 s each on 16 vCPUs (AMD EPYC).", "a search for a fragment's poses among spectators with the learned potential PET-MAD (89 atoms): 686 s on 16 vCPUs (AMD EPYC).", "rev-vdW-DF2 search for a saddle and its ends in our DFT code, with the learned potential PET-MAD choosing the steps (89 atoms): 1,058 s on 16 vCPUs (Intel Xeon).", "r²SCAN+rVV10 single point on a slab in our DFT code, with a search for lower electronic states, 2 runs (78 to 89 atoms): 133 to 232 s each on 16 vCPUs (AMD EPYC, Intel Xeon).", "optB88-vdW single point on a slab in our DFT code, with a search for lower electronic states, 2 runs (78 to 89 atoms): 68 to 107 s each on 16 vCPUs (AMD EPYC, Intel Xeon).", "RPBE single point on a slab in our DFT code, with a search for lower electronic states, 2 runs (78 to 89 atoms): 35 to 110 s each on 16 vCPUs (AMD EPYC, Intel Xeon).", "rev-vdW-DF2 force constants of an adsorbate by finite differences in our DFT code, 2 runs (89 atoms): 532 to 1,051 s each on 16 vCPUs (AMD EPYC, Intel Xeon)."]}